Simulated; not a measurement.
{"material": "Pm-3m NiAl(110) on Fm-3m HfN(100)", "family": "joints between two conductors", "design": {"substrate": "HfN", "film": "NiAl", "fit": 1}, "method": "One abrupt interface between two stoichiometric slabs in vacuum, at 0 K, with the film strained to the substrate. Indices are on the axes of each space group's standard setting. Each crystal was relaxed beforehand in r²SCAN+rVV10 in VASP. The learned potential PET-MAD ranked its faces and endings, and with D3 chose the arrangement, and but for magnetic metals and some other magnets set the film's thinning and inner displacements and each slab's far face, which DFT holds as they are. r²SCAN+rVV10 in our DFT code (PAW, 480 eV, dipole correction) relaxed up to 6 Å on each side of the interface, and the same atoms of each slab alone, for up to three pairs of endings. The values are those of the pair with the highest work of separation less the cost of its two cuts, which is the potential's less what the bare slabs gain in DFT.", "check_against_measurements": {"summary": "The works were compared with published values for 30 pairs. The 6 pairs of solid elements, whose values rest on estimated surface energies, were 0.27 J/m² off (root mean square), but the 24 of a metal on a carbide, nitride or boride, mostly measured as liquid drops and then raised by 28% (the median by which the solid metals' calculated surface energies exceed their liquids' measured surface tensions), were 1.3 J/m² too high on average, and their differences hardly beat predicting none (1.15 against 1.26 J/m²). The work functions of 41 faces, nearly all of elements, were 0.31 eV off, and 0.11 eV too low on average. Works between other compounds, and the distance, are unchecked. About a fifth of the library was added after this comparison: most of its magnets, ordered alloys and semimetals, every crystal of over 24 atoms, and those with Pr, Nd or a noble gas.", "properties": {"work of separation": {"bar": "missed, with an error in a change of 1.18 J/m², against a bar of 0.45 and 1.44 for predicting no change", "least_change_taken_as_resolved": "1.45 J/m²"}, "contact potential": {"bar": "missed, with an error in a change of 0.41 eV, against a bar of 0.30 and 0.82 for predicting no change", "least_change_taken_as_resolved": "0.45 eV"}}}, "warnings": ["Nothing tests how far the two crystals would react in time, or whether this interface could be grown. Other faces, endings or oxygen contents can give very different values."], "substrate": {"formula": "HfN", "space_group": "Fm-3m", "lattice_lengths_A": [4.514, 4.514, 4.514], "face": "(100)", "cells_in_the_ending": 1, "outer_planes_before_relaxing": "HfN, HfN at 2.3 Å", "on_the_relaxed_bare_face": "each element's outermost atom lies at a depth of 0.0 Å for N and 0.2 Å for Hf", "bare_work_function_eV": 2.18}, "film": {"formula": "NiAl", "space_group": "Pm-3m", "lattice_lengths_A": [2.857, 2.857, 2.857], "face": "(110)", "cells_in_the_ending": 1, "outer_planes_before_relaxing": "NiAl, NiAl at 2.0 Å", "on_the_relaxed_bare_face": "each element's outermost atom lies at a depth of 0.0 Å for Al and 0.2 Å for Ni", "note": "The lattice lengths are the unstrained crystal's, and the bare levels the strained film's.", "bare_work_function_eV": 4.93}, "fit": "8 cells of NiAl(110) on 9 of HfN(100), with [1-1-1] along [011], in 91.7 Å² and 204 atoms; the film is strained by +2.6% and −3.2% in the plane and −0.1% along its normal", "values": {"work_of_separation_J_per_m2": 2.42, "shortest_distance_across_A": 1.99, "contact_potential_eV": 2.74}, "standard_errors": {}, "definitions": {"work_of_separation_J_per_m2": "The energy to part the interface into two relaxed slabs, with the film still strained.", "shortest_distance_across_A": "The shortest distance between an atom of the substrate and one of the film.", "contact_potential_eV": "The film's work function less the substrate's, on the bare faces that join."}, "search": ["the learned potential PET-MAD, with D3's dispersion, relaxed 32 placings, and has a work of separation of 2.22 J/m² for this one", "HfN ends, before relaxing and in one cell of its face, in HfN, HfN at 2.3 Å", "NiAl ends, before relaxing and in one cell of its face, in NiAl, NiAl at 2.0 Å"], "other_endings": [], "bonding": "shortest distance across 1.99 Å (Ni–N, the film's atom first); contacts within 1.17 times their covalent radii and 0.7 Å of both atoms' shortest: Ni–N 2.2 per nm² at 1.99 Å, Ni–Hf 10.9 per nm² at 2.56–3.45 Å, Al–Hf 10.9 per nm² at 2.90–3.37 Å", "structure": {"cell_A": [[-9.576, 0.0, 0.0], [-3.192, -9.576, 0.0], [0.0, 0.0, 38.4]], "symbols": "Hf N Hf N Hf N Hf N Hf N Hf N Hf N Hf N Hf N Hf N Hf N Hf N Hf N Hf N Hf N Hf N Hf N Hf N Hf N Hf N Hf N Hf N Hf N Hf N Hf N Hf N Hf N Hf N Hf N Hf N Hf N Hf N Hf N Hf N Hf N Hf N Hf N Hf N Hf N Hf N Hf N Hf N Hf N Hf N Hf N Hf N Hf N Hf N Hf N Hf N Hf N Hf N Hf N Hf N Ni Al Ni Al Ni Al Ni Al Ni Al Ni Al Ni Al Ni Al Ni Al Ni Al Ni Al Ni Al Ni Al Ni Al Ni Al Ni Al Ni Al Ni Al Ni Al Ni Al Ni Al Ni Al Ni Al Ni Al Ni Al Ni Al Ni Al Ni Al Ni Al Ni Al Ni Al Ni Al Ni Al Ni Al Ni Al Ni Al Ni Al Ni Al Ni Al Ni Al Ni Al Ni Al Ni Al Ni Al Ni Al Ni Al Ni Al Ni Al", "substrate_atoms": 108, "positions_from_the_learned_potential_A": [[-7.98, -4.79, 7.25], [-9.57, -6.38, 7.05], [-9.57, -6.38, 9.41], [-7.98, -4.79, 9.39], [-7.98, -4.79, 11.66], [-9.58, -6.38, 11.66], [-9.58, -6.38, 13.92], [-7.98, -4.79, 13.9], [-7.98, -4.77, 16.16], [-9.56, -6.38, 16.26], [-9.56, -6.31, 18.6], [-7.96, -4.75, 18.32], [-7.98, -1.6, 7.25], [-9.57, -3.19, 7.05], [-9.57, -3.19, 9.41], [-7.98, -1.6, 9.39], [-7.98, -1.6, 11.66], [-9.58, -3.19, 11.66], [-9.58, -3.19, 13.92], [-7.98, -1.59, 13.89], [-7.97, -1.61, 16.16], [-9.58, -3.19, 16.25], [-9.62, -3.21, 18.55], [-7.97, -1.59, 18.3], [-4.78, -4.79, 7.25], [-6.38, -6.38, 7.05], [-6.38, -6.38, 9.41], [-4.78, -4.79, 9.39], [-4.79, -4.79, 11.66], [-6.38, -6.38, 11.66], [-6.39, -6.38, 13.92], [-4.79, -4.79, 13.92], [-4.79, -4.78, 16.17], [-6.38, -6.38, 16.24], [-6.38, -6.38, 18.5], [-4.79, -4.78, 18.35], [-4.78, -1.6, 7.25], [-6.38, -3.19, 7.05], [-6.38, -3.19, 9.41], [-4.78, -1.6, 9.39], [-4.79, -1.6, 11.66], [-6.38, -3.19, 11.66], [-6.39, -3.19, 13.9], [-4.79, -1.6, 13.91], [-4.79, -1.59, 16.2], [-6.37, -3.19, 16.25], [-6.4, -3.15, 18.76], [-4.79, -1.59, 18.34], [-7.98, -7.98, 7.25], [-6.38, -0.0, 7.05], [-6.38, -0.0, 9.41], [-7.98, -7.98, 9.39], [-7.98, -7.98, 11.66], [-6.38, -0.0, 11.66], [-9.58, -9.57, 13.92], [-7.98, -7.98, 13.92], [-7.98, -7.99, 16.18], [-9.57, -9.57, 16.26], [-9.63, -9.53, 18.57], [-7.97, -7.98, 18.35], [-11.17, -4.79, 7.25], [-3.19, -6.38, 7.05], [-3.19, -6.38, 9.41], [-11.17, -4.79, 9.39], [-1.6, -4.79, 11.66], [-3.19, -6.38, 11.66], [-3.19, -6.39, 13.91], [-1.6, -4.79, 13.89], [-1.6, -4.8, 16.16], [-3.21, -6.39, 16.26], [-3.21, -6.45, 18.62], [-1.61, -4.81, 18.31], [-1.59, -1.6, 7.25], [-3.19, -3.19, 7.05], [-3.19, -3.19, 9.41], [-1.59, -1.6, 9.39], [-1.6, -1.6, 11.66], [-3.19, -3.19, 11.66], [-3.19, -3.19, 13.91], [-1.6, -1.59, 13.89], [-1.61, -1.59, 16.16], [-3.2, -3.2, 16.26], [-3.15, -3.23, 18.57], [-1.6, -1.6, 18.3], [-4.78, -7.98, 7.25], [-3.19, -0.0, 7.05], [-3.19, -0.0, 9.41], [-4.78, -7.98, 9.39], [-4.79, -7.98, 11.66], [-3.19, -0.0, 11.66], [-3.19, -0.0, 13.9], [-4.79, -7.98, 13.9], [-4.8, -8.0, 16.17], [-3.2, -0.0, 16.24], [-3.18, -0.04, 18.78], [-4.81, -8.02, 18.32], [-11.17, -7.98, 7.25], [-9.57, -0.0, 7.05], [-9.57, -0.0, 9.41], [-11.17, -7.98, 9.39], [-11.17, -7.98, 11.66], [0.0, 0.0, 11.66], [-3.19, -9.57, 13.92], [-11.17, -7.98, 13.89], [-11.17, -7.97, 16.16], [-9.57, -0.0, 16.25], [-12.72, -9.57, 18.54], [-11.16, -7.96, 18.31], [-4.79, -1.54, 31.2], [-2.4, -1.54, 31.35], [-3.2, -0.35, 29.23], [-4.0, -2.74, 29.28], [-4.79, -1.55, 27.26], [-2.4, -1.55, 27.26], [-3.21, -0.34, 25.25], [-3.99, -2.73, 25.27], [-4.79, -1.55, 23.27], [-2.38, -1.54, 23.25], [-3.2, -0.31, 21.35], [-3.99, -2.71, 21.27], [-7.99, -3.94, 31.2], [-5.59, -3.94, 31.35], [-6.39, -2.74, 29.23], [-7.19, -5.14, 29.28], [-7.99, -3.94, 27.26], [-5.59, -3.94, 27.26], [-6.38, -2.75, 25.25], [-7.19, -5.13, 25.28], [-7.94, -4.04, 23.23], [-5.54, -4.0, 23.2], [-6.39, -2.79, 21.34], [-7.16, -5.22, 21.18], [-9.58, -1.54, 31.2], [-7.19, -1.54, 31.35], [-7.99, -0.35, 29.23], [-8.78, -2.74, 29.28], [-9.58, -1.55, 27.26], [-7.19, -1.55, 27.26], [-8.01, -0.36, 25.25], [-8.77, -2.76, 25.24], [-9.58, -1.54, 23.25], [-7.2, -1.55, 23.25], [-8.01, -0.33, 21.24], [-8.76, -2.77, 21.28], [-3.2, -3.94, 31.2], [-10.38, -3.94, 31.35], [-1.6, -2.74, 29.23], [-2.4, -5.14, 29.28], [-3.2, -3.94, 27.26], [-10.38, -3.94, 27.26], [-1.58, -2.73, 25.25], [-2.38, -5.14, 25.26], [-3.16, -3.92, 23.32], [-10.36, -3.94, 23.22], [-1.59, -2.75, 21.21], [-2.45, -5.08, 21.19], [-6.39, -6.33, 31.2], [-4.0, -6.33, 31.35], [-4.79, -5.14, 29.23], [-5.59, -7.53, 29.28], [-6.39, -6.33, 27.26], [-4.0, -6.33, 27.26], [-4.77, -5.13, 25.24], [-5.6, -7.53, 25.29], [-6.39, -6.33, 23.38], [-4.01, -6.28, 23.18], [-4.82, -4.95, 20.35], [-5.63, -7.46, 21.19], [-9.58, -8.73, 31.2], [-7.19, -8.73, 31.35], [-7.99, -7.53, 29.23], [-5.59, -0.35, 29.28], [-9.58, -8.73, 27.26], [-7.19, -8.73, 27.26], [-8.01, -7.54, 25.24], [-5.6, -0.36, 25.27], [-9.62, -8.74, 23.32], [-7.24, -8.66, 23.2], [-7.96, -7.78, 20.35], [-5.6, -0.4, 21.29], [-11.18, -6.33, 31.2], [-8.78, -6.33, 31.35], [-9.58, -5.14, 29.23], [-10.38, -7.53, 29.28], [-11.18, -6.33, 27.26], [-8.78, -6.33, 27.26], [-9.57, -5.14, 25.24], [-10.4, -7.52, 25.26], [-11.18, -6.33, 23.21], [-8.77, -6.38, 23.18], [-9.59, -5.17, 21.26], [-10.33, -7.58, 21.19], [-4.79, -8.73, 31.2], [-11.98, -8.73, 31.35], [-3.2, -7.53, 29.23], [-0.81, -0.35, 29.28], [-4.79, -8.73, 27.26], [-11.98, -8.73, 27.26], [-3.21, -7.53, 25.24], [-0.82, -0.33, 25.24], [-4.84, -8.63, 23.24], [-12.0, -8.72, 23.23], [-3.19, -7.48, 21.26], [-0.83, -0.3, 21.28]], "relaxed_positions_A": [[-7.98, -4.79, 7.25], [-9.57, -6.38, 7.05], [-9.57, -6.38, 9.41], [-7.98, -4.79, 9.39], [-7.98, -4.79, 11.66], [-9.58, -6.38, 11.66], [-9.58, -6.38, 13.95], [-7.97, -4.79, 13.87], [-7.97, -4.77, 16.16], [-9.57, -6.37, 16.28], [-9.57, -6.33, 18.58], [-7.96, -4.76, 18.33], [-7.98, -1.6, 7.25], [-9.57, -3.19, 7.05], [-9.57, -3.19, 9.41], [-7.98, -1.6, 9.39], [-7.98, -1.6, 11.66], [-9.58, -3.19, 11.66], [-9.57, -3.19, 13.96], [-7.98, -1.59, 13.86], [-7.97, -1.61, 16.16], [-9.58, -3.19, 16.27], [-9.61, -3.2, 18.52], [-7.98, -1.6, 18.32], [-4.78, -4.79, 7.25], [-6.38, -6.38, 7.05], [-6.38, -6.38, 9.41], [-4.78, -4.79, 9.39], [-4.79, -4.79, 11.66], [-6.38, -6.38, 11.66], [-6.38, -6.38, 13.94], [-4.79, -4.79, 13.9], [-4.79, -4.78, 16.18], [-6.38, -6.38, 16.25], [-6.38, -6.38, 18.49], [-4.8, -4.79, 18.37], [-4.78, -1.6, 7.25], [-6.38, -3.19, 7.05], [-6.38, -3.19, 9.41], [-4.78, -1.6, 9.39], [-4.79, -1.6, 11.66], [-6.38, -3.19, 11.66], [-6.38, -3.19, 13.93], [-4.79, -1.6, 13.88], [-4.79, -1.59, 16.18], [-6.38, -3.18, 16.26], [-6.4, -3.15, 18.75], [-4.79, -1.59, 18.36], [-7.98, -7.98, 7.25], [-6.38, -0.0, 7.05], [-6.38, -0.0, 9.41], [-7.98, -7.98, 9.39], [-7.98, -7.98, 11.66], [-6.38, 0.0, 11.66], [-9.57, -9.58, 13.95], [-7.98, -7.98, 13.9], [-7.97, -7.99, 16.18], [-9.58, -9.57, 16.28], [-9.61, -9.54, 18.56], [-7.97, -7.97, 18.37], [-11.17, -4.79, 7.25], [-3.19, -6.38, 7.05], [-3.19, -6.38, 9.41], [-11.17, -4.79, 9.39], [-1.6, -4.79, 11.66], [-3.19, -6.38, 11.66], [-3.19, -6.39, 13.95], [-1.6, -4.78, 13.86], [-1.6, -4.8, 16.15], [-3.2, -6.39, 16.28], [-3.2, -6.43, 18.6], [-1.62, -4.8, 18.34], [-1.59, -1.6, 7.25], [-3.19, -3.19, 7.05], [-3.19, -3.19, 9.41], [-1.59, -1.6, 9.39], [-1.6, -1.6, 11.66], [-3.19, -3.19, 11.66], [-3.19, -3.19, 13.95], [-1.6, -1.6, 13.86], [-1.61, -1.58, 16.16], [-3.19, -3.19, 16.28], [-3.16, -3.22, 18.56], [-1.6, -1.59, 18.32], [-4.78, -7.98, 7.25], [-3.19, -0.0, 7.05], [-3.19, -0.0, 9.41], [-4.78, -7.98, 9.39], [-4.79, -7.98, 11.66], [-3.19, 0.0, 11.66], [-3.19, -0.0, 13.93], [-4.79, -7.98, 13.87], [-4.8, -7.99, 16.16], [-3.2, -0.0, 16.26], [-3.17, -0.03, 18.76], [-4.81, -8.0, 18.33], [-11.17, -7.98, 7.25], [-9.57, -0.0, 7.05], [-9.57, -0.0, 9.41], [-11.17, -7.98, 9.39], [-11.17, -7.98, 11.66], [0.0, 0.0, 11.66], [-3.19, -9.57, 13.96], [-11.17, -7.98, 13.86], [-11.17, -7.96, 16.15], [-9.57, -0.0, 16.27], [-12.74, -9.57, 18.52], [-11.16, -7.96, 18.34], [-4.79, -1.55, 31.21], [-2.4, -1.55, 31.37], [-3.2, -0.35, 29.24], [-4.0, -2.75, 29.3], [-4.8, -1.55, 27.28], [-2.4, -1.55, 27.27], [-3.21, -0.34, 25.23], [-3.99, -2.74, 25.28], [-4.79, -1.56, 23.29], [-2.39, -1.54, 23.25], [-3.19, -0.33, 21.31], [-3.99, -2.71, 21.3], [-7.99, -3.94, 31.21], [-5.59, -3.94, 31.37], [-6.39, -2.75, 29.24], [-7.19, -5.14, 29.3], [-7.99, -3.95, 27.28], [-5.59, -3.95, 27.27], [-6.38, -2.76, 25.23], [-7.19, -5.14, 25.29], [-7.94, -4.05, 23.24], [-5.54, -4.01, 23.19], [-6.39, -2.8, 21.3], [-7.17, -5.22, 21.2], [-9.58, -1.55, 31.21], [-7.19, -1.55, 31.37], [-7.99, -0.35, 29.24], [-8.79, -2.75, 29.3], [-9.58, -1.55, 27.28], [-7.19, -1.55, 27.27], [-8.01, -0.37, 25.26], [-8.77, -2.77, 25.25], [-9.58, -1.55, 23.25], [-7.2, -1.57, 23.25], [-8.0, -0.37, 21.23], [-8.76, -2.79, 21.3], [-3.2, -3.94, 31.21], [-10.38, -3.94, 31.37], [-1.6, -2.75, 29.24], [-2.4, -5.14, 29.3], [-3.2, -3.95, 27.28], [-10.38, -3.95, 27.27], [-1.58, -2.74, 25.26], [-2.38, -5.15, 25.26], [-3.16, -3.92, 23.33], [-10.36, -3.94, 23.22], [-1.59, -2.73, 21.21], [-2.45, -5.08, 21.21], [-6.39, -6.34, 31.21], [-4.0, -6.34, 31.37], [-4.8, -5.14, 29.24], [-5.59, -7.54, 29.3], [-6.39, -6.34, 27.28], [-4.0, -6.34, 27.27], [-4.78, -5.13, 25.25], [-5.59, -7.54, 25.29], [-6.39, -6.34, 23.38], [-4.01, -6.28, 23.19], [-4.83, -4.93, 20.36], [-5.62, -7.47, 21.21], [-9.58, -8.73, 31.21], [-7.19, -8.73, 31.37], [-7.99, -7.54, 29.24], [-5.59, -0.35, 29.3], [-9.58, -8.73, 27.28], [-7.19, -8.73, 27.27], [-8.01, -7.55, 25.25], [-5.6, -0.37, 25.28], [-9.63, -8.76, 23.32], [-7.24, -8.68, 23.19], [-7.95, -7.81, 20.35], [-5.6, -0.41, 21.31], [-11.18, -6.34, 31.21], [-8.79, -6.34, 31.37], [-9.58, -5.14, 29.24], [-10.38, -7.54, 29.3], [-11.18, -6.34, 27.28], [-8.79, -6.34, 27.27], [-9.58, -5.15, 25.23], [-10.4, -7.53, 25.26], [-11.18, -6.34, 23.21], [-8.77, -6.39, 23.19], [-9.6, -5.2, 21.25], [-10.33, -7.6, 21.21], [-4.79, -8.73, 31.21], [-11.98, -8.73, 31.37], [-3.2, -7.54, 29.24], [-0.81, -0.35, 29.3], [-4.8, -8.73, 27.28], [-11.98, -8.73, 27.27], [-3.21, -7.53, 25.23], [-0.82, -0.34, 25.25], [-4.84, -8.63, 23.24], [-12.0, -8.73, 23.22], [-3.18, -7.46, 21.25], [-0.83, -0.3, 21.3]], "largest_force_eV_per_A": 0.02}, "run_times": ["structure search with the learned potential PET-MAD and D3 (204 atoms): 206 s on 16 vCPUs (AMD EPYC).", "r²SCAN+rVV10 relaxation of a slab in our DFT code, 3 runs (96 to 204 atoms): 57 to 756 s each on 16 vCPUs (AMD EPYC).", "r²SCAN+rVV10 single point of a slab in our DFT code (204 atoms): 474 s on 60 vCPUs (AMD EPYC).", "r²SCAN+rVV10 single point of a slab in our DFT code, 2 runs (96 to 108 atoms): 49 to 194 s each on 16 vCPUs (AMD EPYC)."]}